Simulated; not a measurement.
{"formula": "Y6PtSe2S3", "space_group": "C2/m", "property": "surface energy and work function", "of": {"face": "(0 0 1)", "terminations": ["Y, with S at 0.59 Å beneath it as cut", "Se, with Y at 0.52 Å beneath it as cut"]}, "method": {"name": "r²SCAN on a slab", "program": "dft", "known_error": "In our r²SCAN tests, work functions were 0.2 eV too low on average and up to 0.7 (37 faces of 16 crystals), and five elements' mean surface energies within 21% of measurement; compounds' are untested."}, "notes": ["The surface stress is rough: in our test on one face of a metal, it went from 0.8 to 1.9 N/m with the mesh and the thickness.", "The cut breaks 11.5 Y–S (2.75 to 2.88 Å) and 8.7 Y–Se (2.91 to 2.93 Å) bonds per nm², for the two new faces together.", "The slab's two sides differ, so its energy and stress are their means, and any pair of numbers is in the order of the terminations.", "The slab is bare and stoichiometric. A learned potential (PET-OMat) chose its cut and starting positions, from which r²SCAN relaxed it, with its middle held. A reconstruction may have been missed, and no other thickness was tried.", "The values leave out spin–orbit coupling."], "structure": {"cell": {"a": 17.531, "b": 3.951, "c": 8.098, "beta": 103.01}, "sites": [["Y", "4i", 0.1634, 0, 0.5948], ["Y", "4i", 0.1657, 0, 0.0735], ["Y", "4i", 0.4971, 0, 0.2405], ["Pt", "2a", 0, 0, 0], ["Se", "4i", 0.3317, 0, 0.6608], ["S", "2c", 0, 0, 0.5], ["S", "4i", 0.3293, 0, 0.1663]], "relaxed_in": "r²SCAN", "starting_structure": "a calculated one from the Alexandria database", "slab": {"atoms": 24, "thickness_A": 15.8, "surface_cell": {"a": 3.95, "b": 8.99, "gamma": 77.3}}}, "values": {"mean_surface_energy_J_per_m2": 1.04, "work_function_eV": [2.72, 3.61], "mean_tensile_surface_stress_averaged_over_directions_N_per_m": 0.0, "outer_atoms_move_out_from_slab_middle_A": [{"Y": -0.09}, {"Se": 0.13}]}, "ground_state": {"method": "r²SCAN", "program": "dft", "energy_above_hull_meV_per_atom": 21, "magnetic_order": "none"}, "notes_on_the_results": {"notes": ["Another cut of this face gives 1.12 J/m².", "Another cut of this face gives 1.12 J/m², as the mean of its two sides."]}, "run_times": {"this_property": ["The learned potential PET-OMat, first guess at the structure, which DFT may not use (12 atoms): 9 s on 4 vCPUs (AMD EPYC).", "The learned potential PET-OMat, screening and relaxations of candidate slabs, 3 runs (at most 112 atoms): from 47 s (1 face) to 5.2 min (17 faces) on 16 vCPUs (AMD EPYC), summing to 6.9 min.", "r²SCAN relaxation in a fixed cell, 5 runs (cell with vacuum): from 34 s (24 atoms, 50 k-points, 5 steps) to 6.2 min (48 atoms, 20 k-points, 6 steps) on 16 vCPUs (Intel Xeon), summing to 14 min.", "r²SCAN single point, 9 runs: from 50 s (12 atoms, 784 k-points) to 2.9 min (48 atoms, 56 k-points, cell with vacuum) on 16 vCPUs (Intel Xeon), summing to 14 min.", "Together these used 9.2 vCPU-hours.", "These runs were for 5 cuts of its faces together."]}}